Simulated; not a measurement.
{"formula": "GdYCu2O2S2", "space_group": "P4mm", "property": "effective masses", "method": {"name": "r²SCAN without spin–orbit coupling or phonons, as the bare bands' conductivity masses, averaged over each edge's carriers at 300 K", "program": "The DFT code and BoltzTraP2 26.3.1", "known_error": "We have no test on magnets, whose masses depend strongly on the functional."}, "notes": ["A carrier's mass is the harmonic mean over directions.", "The distance to the next band is the least at one k-point, among the states within 0.1 eV of the edge.", "Spin–orbit coupling on its heavy atoms can change the masses markedly.", "The moments are held in their order, which a real crystal may have lost at 300 K. Another order, even of nearly the same energy, can halve or double a heavy mass.", "The remaining notes are on the crystal's structure and ground state.", "The gap in r²SCAN is typically 20 to 30% too narrow, by our tests.", "r²SCAN can choose the wrong magnetic order, or give one to a crystal that really has none."], "values": {"electron_mass_mₑ": 0.4, "electron_masses_by_direction_mₑ": {"in the ab plane": 0.34, "along c": 0.62}, "electron_density_of_states_mass_mₑ": 0.39, "effective_density_of_conduction_states_at_300_K_per_cm3": 6.2e+18, "distance_to_the_next_conduction_band_of_its_spin_eV": 0.45, "hole_mass_mₑ": 1.2, "hole_masses_by_direction_mₑ": {"in the ab plane": 0.92, "along c": 4.0}, "hole_density_of_states_mass_mₑ": 2.8, "effective_density_of_valence_states_at_300_K_per_cm3": 1.2e+20, "distance_to_the_next_valence_band_of_its_spin_eV": 0.0}, "structure": {"cell": {"a": 3.826, "c": 8.363}, "sites": [["Gd", "1a", 0, 0, 0], ["Y", "1b", 0.5, 0.5, 0.2774], ["Cu", "2c", 0.5, 0, 0.6394], ["O", "2c", 0.5, 0, 0.1428], ["S", "1a", 0, 0, 0.468], ["S", "1b", 0.5, 0.5, 0.8123]], "relaxed_in": "r²SCAN", "starting_structure": "a calculated one from the Open Quantum Materials Database"}, "ground_state": {"method": "r²SCAN", "program": "dft", "energy_above_hull_meV_per_atom": 27, "magnetic_order": "antiferromagnetic"}, "notes_on_the_results": {"notes": ["Two bands of one spin meet at the valence top, to within 5 meV.", "The magnetic cell is twice as large as the crystal's primitive cell. That folds the bands, so the next band can be the same one, brought from another wavevector."]}, "run_times": {"this_property": ["r²SCAN single point with band energies, 6 runs (16 atoms, 150 k-points, spin-polarised): from 22 s (bands at 32 k-points) to 63 s (bands at 320 k-points) on 16 vCPUs, summing to 4.4 min.", "r²SCAN single point with band energies (16 atoms, 150 k-points, bands at 1 k-point, spin-polarised): 64 s on 4 vCPUs (Intel Xeon).", "BoltzTraP2, band interpolation and Boltzmann transport (16 atoms, 8 bands, 435 irreducible k-points): 9 s on 4 vCPUs (AMD EPYC).", "Together these used 76 vCPU-minutes."]}}